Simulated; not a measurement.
{"formula": "Sr7GeN6", "space_group": "Pbcn", "property": "point defect", "of": {"defect": "N on Ge's site"}, "method": {"name": "DD-RSH-CAM supercell at one k-point, with the atoms held where r²SCAN left them after a search in PBEsol, and corrected for its size", "program": "VASP 6.6.1, with our DFT code for the band gap and the permittivities, and pydefect 0.10.1 for the correction"}, "notes": ["Charges from +1 to −3 were calculated, in a supercell of 112 atoms whose images lie 13.1 Å apart. There, at one mean-value k-point, away from Γ, VASP relaxed 21 defect structures with PBEsol, and then, with r²SCAN, the best at each charge that the defect held. A relaxation stops, often at its first step in the second functional, once it is predicted to gain under 4 meV more in the first or 8 meV in the second, and that gain is counted. One that runs out of steps may have up to 50 meV left. The size correction (after Kumagai and Oba) uses a static permittivity of 17 to 20 by axis.", "Only the nearest neighbours are listed, so longer bonds may be left out.", "The remaining notes are on the crystal's structure and ground state.", "The gap in r²SCAN is typically 20 to 30% too narrow, by our tests."], "caution": "Some of these results are doubtful; see the notes after them.", "values": {"host_band_gap_eV": 2.51, "stable_charges": null, "transition_levels": [{"charges": "+1/-1", "above_valence_band_eV": null, "below_conduction_band_eV": null}, {"charges": "-1/-2", "above_valence_band_eV": null, "below_conduction_band_eV": null}]}, "structure": {"cell": {"a": 11.555, "b": 6.565, "c": 13.832}, "sites": [["Sr", "4c", 0, 0.0624, 0.25], ["Sr", "8d", 0.0383, 0.2367, 0.5211], ["Sr", "8d", 0.205, 0.3914, 0.1228], ["Sr", "8d", 0.2253, 0.3555, 0.8741], ["Ge", "4c", 0, 0.5725, 0.25], ["N", "8d", 0.0448, 0.4043, 0.3559], ["N", "8d", 0.1264, 0.2572, 0.7091], ["N", "8d", 0.1661, 0.0945, 0.9975]], "relaxed_in": "r²SCAN", "starting_structure": "a measured one from the Crystallography Open Database"}, "ground_state": {"method": "r²SCAN", "program": "our DFT code", "energy_above_hull_meV_per_atom": 0, "magnetic_order": "none"}, "notes_on_the_results": {"notes": ["VASP then ran DD-RSH-CAM on six of the defect's structures and on the perfect cell, with the atoms held. Those are the states that were stable in r²SCAN or might become so, and the hybrid hasn't tested any other charge. The valence-band top is the perfect cell's highest level, moved by r²SCAN's step from its k-point to the true top, and the gap of 2.5 eV is DD-RSH-CAM's by our DFT code. DD-RSH-CAM's share of exact exchange falls from 100% at short range to 17% at long range, which is the inverse of the crystal's electronic permittivity, and is half way between at 0.4 Å.", "The study in r²SCAN has these doubts. A separate search, for the crystal's doping limits, found this defect lower, with a formation energy at the valence-band top of 2.28 eV at a charge of +2 and 3.12 eV at +1. So which charges are stable isn't settled, nor is any level or energy that this undercuts. The hybrid ran only on its structures, so a level beside a charge of +2, +1 and −1 isn't settled here either.", "As the Fermi level rises through the gap, the defect's charge seems to go from +1 to −1, then −2. (+1/−1) isn't settled, and came out 1.93 eV above the valence-band top and 0.58 eV below the conduction-band bottom. It takes more than one electron at once (negative U), and there the charge 0 lies 0.41 eV higher. (−1/−2) isn't settled, and came out 2.47 eV above the valence-band top and 0.03 eV below the conduction-band bottom.", "Counting from the valence-band top, the study from r²SCAN's energies, in HSE06's gap of 2.2 eV, has (+1/−1) at 1.52 eV. That puts (+1/−1) 0.64 eV below HSE06's conduction-band bottom. Not all of that study's levels are settled.", "At a charge of +1, it has 3 N at 1.37 Å, where Ge had 4 N at 1.92 Å (of which 1 N is now 3.16 Å away), and lies 0.8 Å off the site. At a charge of −1, it has 2 N at 1.34 Å, where Ge had 4 N at 1.92 Å (of which 2 N are now 3.09 to 3.49 Å away), and lies 1.2 Å off the site, and 2 N atoms have moved 0.7 to 0.8 Å away from the defect's site. At a charge of −2, with one unpaired electron and 52% of the atoms' spin on one N, it has 2 N at 1.42 Å, where Ge had 4 N at 1.92 Å (of which 2 N are now 3.19 to 3.37 Å away), and lies 1.1 Å off the site, and one Sr atom has moved 1.2 Å towards the defect's site.", "At a charge of −1, DD-RSH-CAM leaves a force of 1.4 eV/Å, net of any in the perfect cell, on an atom, so that state might gain up to some tenths of an eV by relaxing.", "That near the conduction-band bottom, and at so high a charge, (−1/−2) may not lie in the gap at all, given the error of the correction for the cell's size."], "on_the_method": {"known_error": "This sort of defect wasn't checked systematically, but donors' levels deeper than 0.1 eV were 0.4 eV from measured ones on average, and anion vacancies' 0.2 eV."}}, "run_times": {"this_property": ["Our DFT code, r²SCAN DFPT permittivity and Born charges with their ground state (56 atoms, 16 k-points, further k-points of its own for the field's response): 2.4 min on 16 vCPUs (AMD EPYC).", "Our DFT code, RPA@r²SCAN dielectric matrix at one q-point with its ground state (56 atoms, 2 k-points, 4,378 empty bands, 100 eV screening cutoff): 16 min on 16 vCPUs (AMD EPYC).", "Our DFT code, DD-RSH-CAM single point (56 atoms, 6 k-points): 4.8 min on 32 vCPUs (AMD EPYC).", "Our DFT code, DD-RSH-CAM's screened stand-in single point with band energies (56 atoms, 6 k-points, bands at 1 k-point): 5.7 min on 32 vCPUs (AMD EPYC).", "Our DFT code, r²SCAN single point (56 atoms, 8 k-points): 30 s on 4 vCPUs (AMD EPYC).", "Our DFT code, HSE06 single point with band energies (56 atoms, 6 k-points, bands at 1 k-point): 3.9 min on 32 vCPUs (AMD EPYC).", "Our DFT code, r²SCAN single point with band energies (56 atoms, 45 k-points, bands at 4 k-points): 21 s on 16 vCPUs (AMD EPYC).", "Our DFT code, r²SCAN DFPT Γ-point phonons, permittivity and Born charges with their ground state (56 atoms, 16 k-points, further k-points of its own for the field's response): 6.5 min on 16 vCPUs (AMD EPYC).", "pydefect, finite-size charge corrections, 30 runs: 1 to 4 s each on 4 vCPUs (AMD EPYC), summing to 71 s.", "Its runs, timed or not, include those on the perfect crystal, and the semilocal search for the defect's structures."]}}